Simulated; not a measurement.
{"formula": "CuMn2Ti3(PO4)6", "space_group": "P1", "property": "Bader charges", "method": {"name": "r²SCAN+U (U = 1.7 eV on Mn and 1.4 eV on Ti), with Bader's analysis of the density", "program": "our DFT code", "known_error": "In our tests on over 100 crystals, our DFT code's and VASP's mean charges of an element differed by 0.01 e in the median, and by about 0.3 e at most, in perchlorates, where our DFT code's match a calculation with all the electrons."}, "notes": ["Sites are numbered by element in the order of the structure's list, and are given only where an element's atoms differ by 0.05 e or more.", "A Bader charge is not an oxidation state: in a salt it's usually smaller, and in an alloy it also counts how the atoms share the space.", "Our own script averages the atoms' charges, and gives any maximum of the density on a bond between two like atoms of a non-metal or metalloid to those atoms.", "The remaining notes are on the crystal's structure and ground state.", "r²SCAN binds monovalent Cu in oxides too weakly against divalent Cu and the metal, by about 0.1 eV for each Cu atom in our test against measurement. So it makes Cu₂O unstable against CuO and Cu, though the real one is stable.", "r²SCAN+U can choose the wrong magnetic order, or give one to a crystal that really has none."], "caution": "The crystal's structure or ground state is in some doubt; see the notes after the results.", "values": {"mean_charges_e": {"Cu": 1.4, "Mn": 1.64, "Ti": 2.49, "P": 3.9, "O": -1.48}, "charges_of_unlike_sites_e": {"O1": -1.49, "O2": -1.45, "O3": -1.5, "O4": -1.51, "O5": -1.5, "O6": -1.51, "O7": -1.5, "O8": -1.53, "O9": -1.51, "O10": -1.49, "O11": -1.43, "O12": -1.44, "O13": -1.5, "O14": -1.5, "O15": -1.44, "O16": -1.43, "O17": -1.52, "O18": -1.44, "O19": -1.45, "O20": -1.42, "O21": -1.44, "O22": -1.49, "O23": -1.5, "O24": -1.53}, "mean_basin_volumes_Å3": {"Cu": 8.8, "Mn": 11.6, "Ti": 6.8, "P": 2.8, "O": 15.4}}, "structure": {"cell": {"a": 8.507, "b": 8.524, "c": 8.535, "alpha": 90.73, "beta": 119.28, "gamma": 119.36}, "sites": [["Cu", "1a", 0, 0, 0], ["Mn", "1a", 0.2892, 0.8671, 0.1492], ["Mn", "1a", 0.2957, 0.3633, 0.6538], ["Ti", "1a", 0.003, 0.5063, 0.5082], ["Ti", "1a", 0.5832, 0.7177, 0.2967], ["Ti", "1a", 0.5917, 0.2149, 0.8017], ["P", "1a", 0.087, 0.9079, 0.6942], ["P", "1a", 0.0984, 0.4041, 0.9086], ["P", "1a", 0.5023, 0.8104, 0.6088], ["P", "1a", 0.5083, 0.3204, 0.4087], ["P", "1a", 0.7939, 0.6072, 0.11], ["P", "1a", 0.7998, 0.1077, 0.1955], ["O", "1a", 0.1067, 0.9102, 0.8817], ["O", "1a", 0.1097, 0.7505, 0.6425], ["O", "1a", 0.1289, 0.4382, 0.7436], ["O", "1a", 0.1307, 0.2519, 0.9613], ["O", "1a", 0.2675, 0.5994, 0.0722], ["O", "1a", 0.2699, 0.1013, 0.7144], ["O", "1a", 0.3004, 0.6166, 0.5671], ["O", "1a", 0.3535, 0.1336, 0.2492], ["O", "1a", 0.4716, 0.303, 0.57], ["O", "1a", 0.4788, 0.8101, 0.4164], ["O", "1a", 0.4923, 0.979, 0.6608], ["O", "1a", 0.4933, 0.4856, 0.3492], ["O", "1a", 0.6149, 0.9429, 0.2045], ["O", "1a", 0.6178, 0.445, 0.9156], ["O", "1a", 0.6708, 0.6705, 0.1476], ["O", "1a", 0.6796, 0.1706, 0.0342], ["O", "1a", 0.7, 0.8234, 0.7606], ["O", "1a", 0.7437, 0.3808, 0.4934], ["O", "1a", 0.8676, 0.8666, 0.5285], ["O", "1a", 0.87, 0.3545, 0.8478], ["O", "1a", 0.8817, 0.5271, 0.2668], ["O", "1a", 0.9288, 0.0567, 0.1628], ["O", "1a", 0.9607, 0.2686, 0.3912], ["O", "1a", 0.9847, 0.765, 0.1124]], "relaxed_in": "r²SCAN+U (U = 1.7 eV on Mn and 1.4 eV on Ti)", "starting_structure": "a calculated one from the Materials Project"}, "ground_state": {"method": "r²SCAN+U", "program": "our DFT code", "energy_above_hull_meV_per_atom": 28, "magnetic_order": "ferrimagnetic", "kind_of_order_is_decided_in_this_method": false}, "notes_on_the_results": {"notes": ["The remaining notes are on the crystal's structure and ground state.", "The crystal's relaxation began in space group R3 with 36 atoms in the primitive cell, and didn't keep that symmetry.", "The magnetic order is undecided, since the lowest states are too close to rank with confidence.", "The crystal has moments on Cu, which has no U, and in our tests on such compounds the gap in r²SCAN+U was typically a third of HSE06's."]}, "run_times": {"this_property": ["Our DFT code, r²SCAN+U single point with Bader charges (36 atoms, 108 k-points, spin-polarised): 3.8 min on 16 vCPUs (AMD EPYC)."]}}